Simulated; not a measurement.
{"formula": "NaScIn2Br6", "space_group": "R3", "property": "band gap", "method": {"name": "HSE06, without phonons or spin–orbit coupling, but for the values that name the coupling", "program": "dft", "known_error": "In our tests on 31 oxides and halides of Zn, Cd, Ga, In, Ge, Sn or Sb, HSE06's gap was nearly always narrower than the measured one, by 0.55 eV on average."}, "notes": ["Coordinates of k are in the reciprocal axes of the conventional cell."], "values": {"band_gap_eV": 3.53, "gap_type": "indirect, but nearly direct", "valence_top_at": "zone-boundary point k = (0, 0, 1.5)", "conduction_bottom_at": "zone-boundary point k = (0.5, 0, 0.5)", "least_direct_gap_eV": 3.55, "least_direct_gap_at": "zone-boundary point k = (0, 0, 1.5)", "band_gap_with_spin_orbit_eV": 3.52}, "structure": {"cell": {"a": 7.705, "c": 18.065}, "sites": [["Na", "3a", 0, 0, 0], ["Sc", "3a", 0, 0, 0.4968], ["In", "3a", 0, 0, 0.2663], ["In", "3a", 0, 0, 0.7702], ["Br", "9b", 0.0149, 0.4327, 0.2429], ["Br", "9b", 0.0994, 0.7379, 0.076]], "relaxed_in": "r²SCAN+rVV10", "starting_structure": "a calculated one from the Alexandria database"}, "ground_state": {"method": "r²SCAN+rVV10", "program": "dft", "energy_above_hull_meV_per_atom": 21, "band_gap_eV": 2.73, "magnetic_order": "none"}, "notes_on_the_results": {"notes": ["The gap with spin–orbit coupling is HSE06's, less the 0.01 eV that the coupling takes from the gap in r²SCAN on this structure."]}, "run_times": {"this_property": ["HSE06 single point with band energies (10 atoms, 3×3×3 k-mesh, bands at 3 k-points): 19 s on 16 vCPUs (Intel Xeon).", "r²SCAN single point, 2 runs (10 atoms): 11 s (3×3×3 k-mesh) and 18 s (5×5×5 k-mesh) on 4 vCPUs (Intel Xeon).", "r²SCAN single point with band energies, 2 runs (10 atoms, 3×3×3 k-mesh): 20 s (bands at 23 k-points) and 23 s (bands at 47 k-points) on 4 vCPUs (Intel Xeon).", "r²SCAN+SOC single point with band energies (10 atoms, 3×3×3 k-mesh, with a search for the band edges over many further k-points): 41 s on 16 vCPUs (Intel Xeon).", "Together these used 21 vCPU-minutes.", "Of these, the runs added for a study of the band edges with spin–orbit coupling (methods run: r²SCAN, r²SCAN+SOC) used 16 vCPU-minutes.", "A calculation may also rest on runs that weren't added for it."]}}